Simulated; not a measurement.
{"formula": "Na2UTeO7", "space_group": "Ama2", "property": "piezoelectric response", "method": {"name": "r²SCAN, from the Berry phases and stresses of strained cells, the Born charges and the vibrations at Γ, at 0 K", "program": "dft", "known_error": "In our tests of r²SCAN on three crystals like wurtzite, d₃₃ was 2 to 20% from the measured one, and a soft crystal's coefficients, or those whose electrons' and atoms' parts largely cancel, can be much further off."}, "notes": ["The coefficients are the independent ones of one domain, in Voigt's notation, with x along a and y in the plane of a and b. e is for a held strain, and d for a free crystal. Both change sign in the inverted crystal.", "The values leave out spin–orbit coupling.", "The remaining notes are on the crystal's structure and ground state.", "Where empty 5f levels set the gap, that in r²SCAN can be far narrower than a hybrid functional's, and we haven't tested it against measurement.", "With spin–orbit coupling a gap in r²SCAN is usually too narrow, so it needn't be nearer the real one than the gap without."], "structure": {"cell": {"a": 7.534, "b": 10.406, "c": 7.531}, "sites": [["Na", "4a", 0, 0, 0], ["Na", "4b", 0.25, 0.2305, 0.2621], ["U", "4b", 0.25, 0.2373, 0.75], ["Te", "4a", 0, 0, 0.5188], ["O", "4b", 0.25, 0.0532, 0.5262], ["O", "4b", 0.25, 0.1474, 0.964], ["O", "4b", 0.25, 0.3279, 0.5401], ["O", "8c", 0.0175, 0.371, 0.1955], ["O", "8c", 0.0457, 0.3786, 0.8363]], "relaxed_in": "r²SCAN", "starting_structure": "a calculated one from the Materials Project"}, "values": {"largest_longitudinal_e_C_per_m2": 0.48, "largest_longitudinal_d_pC_per_N": 4.2, "largest_shear_d_pC_per_N": 6.0, "size_of_hydrostatic_d_pC_per_N": null, "largest_longitudinal_g_mV_m_per_N": 38.1, "largest_thickness_coupling_k2_percent": 2.0, "largest_shear_thickness_coupling_k2_percent": 1.2, "largest_clamped_film_e31f_C_per_m2": 0.19, "largest_harvesting_figure_GPa": 0.32, "e_C_per_m2": {"e15": -0.24, "e24": -0.08, "e31": -0.39, "e32": -0.34, "e33": -0.45}, "d_pC_per_N": {"d15": -6.0, "d24": -1.3, "d31": -1.0, "d32": -0.1, "d33": -4.0}, "elastic_constants_GPa": {"C11": 190, "C12": 69.2, "C13": 45.3, "C22": 169, "C23": 61.2, "C33": 98.8, "C44": 64.8, "C55": 40.1, "C66": 53.7}}, "ground_state": {"method": "r²SCAN", "program": "dft", "energy_above_hull_meV_per_atom": 0, "magnetic_order": "none"}, "notes_on_the_results": {"notes": ["The longitudinal e is largest in size along (x, y, z) = (0.55, 0.00, 0.84), at −0.48 C/m². Of that, +0.05 comes from the electrons with the atoms held, and −0.53 from the atoms' shifts.", "A plate's most nearly longitudinal thickness vibration has a coupling k² of up to 2.0%, with the plate's normal along (x, y, z) = (0.20, 0.00, 0.98). Along it, the static permittivity with the cell held is 11.9, and the stiffness against stretching is 101 GPa. A shear thickness vibration's k² is up to 1.2%, with the normal along a. Its motion is along (x, y, z) = (0.00, 0.00, 1.00), with an e of 0.24 C/m² in size and a stiffness at zero field of 40.1 GPa. The static permittivity along that normal is 13.0.", "In a film that its substrate holds in the plane, the transverse coefficient e₃₁,f, which is the charge on its faces for a stretch in the plane, is up to 0.19 C/m² in size, with the film's normal along (x, y, z) = (0.11, 0.68, 0.72). With that normal, e₃₁,f is −0.19 C/m² for a stretch along (x, y, z) = (−0.41, 0.69, −0.59), against −0.16 for one across that. Of the −0.19, +0.01 comes from the electrons with the atoms held, and −0.20 from the atoms' shifts, to which the vibration at 665 cm⁻¹ (90% O, by kinetic energy) gives −0.16. The harvesting figure e₃₁,f²/ε is up to 0.32 GPa, with the normal along (x, y, z) = (0.00, 0.44, 0.90), where the film's relative permittivity is 12.4.", "In size, the largest longitudinal d is 4.2 pC/N, along (x, y, z) = (0.46, 0.00, 0.89). The largest voltage coefficient g of a plate with electrodes on its faces, which is d over the free crystal's permittivity, both along its normal, is 38.1 mV m/N, along (x, y, z) = (0.37, 0.00, 0.93). The largest shear coefficient of any cut is 6.0 pC/N in size, with the field along a, and the shear in a plane that contains the field. The hydrostatic coefficient is left out. We give no slope with pressure for a crystal with uranium. For a field along the polar axis, in whichever sense gives the larger result, the least of the three principal strain coefficients is 0.1 pC/N. That is no further from zero than its error of 0.8 pC/N, so its sign isn't settled."]}, "run_times": {"this_property": ["r²SCAN DFPT Γ-point phonons, permittivity and Born charges with their ground state (22 atoms, 60 k-points, 160-point k-mesh for the field's response in a reduced basis): 13 min on 16 vCPUs (AMD EPYC).", "r²SCAN single point with Berry-phase polarisation, 7 runs (22 atoms, 4×4×4 k-mesh): 62 s to 2.0 min each on 4 vCPUs, summing to 10 min.", "Together these used 4.1 vCPU-hours."]}}